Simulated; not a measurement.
{"subject": "Diffusion of Cl along the coincidence interface of W(110) with N-terminated TiN(111)", "series": ["Solutes and the host's own atoms diffusing along the coincidence interface of W(110) with N-terminated TiN(111), in which the moving element changes", "Diffusion of Cl along interfaces of W (bcc), in which the liner or cap changes"], "method": "Plane-wave PAW r²SCAN, at a cutoff of 510 eV, with no spin–orbit coupling, zero-point energy, tunnelling or entropy. The periodic cell has 174 sites and one defect, 7.8 Å from its images. Its size is fixed, as are the atoms at its second interface, 12.5 Å away through the W and 8.9 Å on the other side. The perfect crystal's cell has 128 sites, and meshes that are about as dense. A learned potential proposed the defect's forms and the hops between them, some of several atoms at once, from 4.5 Å into the W, where heights are negative, to 1.0 Å beyond the interface. The guest wasn't tried on the sites of the TiN or inside that, where it may lie lower. An optimiser of ours then relaxed on r²SCAN's forces the forms that might be lowest, and the forms and saddles of the lowest routes, aiming at 0.03 eV/Å, on 4 k-points and with a Gaussian smearing of 0.25 eV. Those runs had no spin. It passed by those of the host's hops that the potential, corrected by the case's DFT results, put about 0.3 eV or more under their route's top. For some lesser hop it found only a path that stays under the route's top, and no saddle. Hops in which atoms pass from site to site in a ring round the cell were left out. Each relaxed hop was traced from end to end, in steps that move no atom by more than about 1 Å, so a short one may have no points but its ends and its top. No frequencies were calculated. Each energy is a single point on 28 k-points, with a search for lower electronic states, extrapolated from a smearing of 0.15 eV. There the program solves a few k-points and interpolates to the rest, and the search's trials take a coarser mesh. The other methods are such single points on r²SCAN's deciding structures, on 28 k-points, scaled to their own volume of W: PBEsol (480 eV, lengths × 0.9952) and RPBE (480 eV, lengths × 1.0091). Lengths, charges and moments are r²SCAN's. A route is a chain of hops that carries Cl on without end, at least partly along the named direction, and its migration barrier is its highest point over that defect's lowest form. A guest and its vacancy or extra atom travel together, within about half the cell's width, so routes on which they part are left out. Each activation energy counts from the lowest state in its own cell, so where the interface binds the mover it can have a higher one than the crystal and still carry more. An activation energy adds the cost of forming that defect from the lowest state of Cl in the same cell, with the host's atoms taken from or given to the perfect crystal.", "known_errors": "In random cases without a gap, a second search, twice as hard and on another potential, changed the easiest direction's value by 0.03 eV on average (2% of the mean value), and by over 0.1 eV in 4 of 32, and the other direction's by 0.02 eV on average (1% of the mean value), and by over 0.1 eV in 3 of 32. In tests, mostly of metals' grain boundaries, a new search in a cell of about twice the area changed the easiest direction's value by 0.15 eV on average (8% of the mean value), and by over 0.1 eV in 7 of 12, and the other direction's by 0.13 eV on average (6% of the mean value), and by over 0.1 eV in 3 of 11. One ordered boundary or interface at 0 K isn't a real one, which is more disordered and has many routes.", "lab_check": "This sort missed its lab check, of activation energies along wires' interfaces. Differences between liners or caps were off by 0.39 eV, or 128% of their measured size. Real liners and caps are often amorphous, and ours are crystals.", "clean_interface": {"method": "r²SCAN", "surface_cells_of_wire_and_partner": [14, 13], "angle_between_their_shortest_lattice_vectors_deg": 0.8, "wire_strain_percent": 0, "partner_principal_strains_percent": [0.8, -2.2], "wire_thickness_A": 12.5, "partner_thickness_A": 8.9, "wire_atoms_in_a_full_layer": 14, "wire_atoms_added_at_the_interface": -1, "wires_outer_layers": [{"atoms": 13, "spacing_from_the_partners_first_layer_A": 1.28}], "pairs_across_the_interface": {"W-N": {"shortest_A": 2.06, "within_2.8_A": {"pairs_per_nm2": 39.2, "mean_A": 2.14}}, "W-Ti": {"shortest_A": 2.92, "within_3.86_A": {"pairs_per_nm2": 39.2, "mean_A": 3.08}}}, "work_of_separation_J_m2": 4.9, "parted_face": "The faces keep the interface's own arrangement or number of atoms, so they aren't both perfect.", "work_of_adhesion_against_a_perfect_face_J_m2": 4.57, "work_of_parting_one_layer_within_the_wire_J_m2": 6.65, "found_by": "learned potentials' searches over translations and the number of the wire's atoms, with the lowest forms relaxed in r²SCAN. The orientation and termination were chosen, and the interface was kept sharp."}, "in_the_perfect_crystal": [{"defect": "Cl on a site", "searched": {"PET-MAD": {"starts": 5, "forms": 1}, "r²SCAN": {"forms": 1}}, "forms": [{"form": "A", "Cl": {"neighbours_A": {"W": [2.47, 2.47, 2.47, 2.47, 2.69]}, "next_atom_beyond_those_A": 3.11, "Voronoi_volume_A3": 15.8, "from_the_nearest_W_site_A": 0.56, "Bader_charge_e": -0.8}, "over_the_lowest_form_eV": {"r²SCAN": 0.0}}], "lowest_form_over_the_lowest_state_of_Cl_here_eV": {"r²SCAN": 0.0, "PBEsol": 0.0, "RPBE": 0.0}}, {"defect": "Cl in place of W, with one W vacancy", "searched": {"PET-MAD": {"starts": 27, "forms": 11, "paths": 104}, "r²SCAN": {"forms": 2, "paths": 1}}, "forms": [{"form": "A", "Cl": {"neighbours_A": {"W": [2.64, 2.64, 2.64, 2.64, 2.64, 2.65]}, "next_atom_beyond_those_A": 3.46, "Voronoi_volume_A3": 19.5, "from_the_nearest_W_site_A": 1.37, "Bader_charge_e": -0.74}, "emptiest_W_site_before_it_was_emptied": {"neighbours_A": {"W": [2.74, 2.74, 2.74, 2.74, 2.74, 2.74, 2.74, 2.74, 3.17, 3.17, 3.17, 3.17, 3.17, 3.17]}, "next_atom_beyond_those_A": 4.48, "Voronoi_volume_A3": 15.9}, "nearest_atom_to_that_site_now_A": 1.37, "Cl_to_that_A": 1.37, "over_the_lowest_form_eV": {"r²SCAN": 0.0}}, {"form": "B", "Cl": {"neighbours_A": {"W": [2.43, 2.43, 2.48, 2.49, 2.62]}, "next_atom_beyond_those_A": 3.14, "Voronoi_volume_A3": 15.8, "from_the_nearest_W_site_A": 0.64, "Bader_charge_e": -0.8}, "emptiest_W_site_before_it_was_emptied": {"neighbours_A": {"W": [2.74, 2.74, 2.74, 2.74, 2.74, 2.74, 2.74, 2.74, 3.17, 3.17, 3.17, 3.17, 3.17, 3.17]}, "next_atom_beyond_those_A": 4.48, "Voronoi_volume_A3": 15.9}, "nearest_atom_to_that_site_now_A": 2.72, "Cl_to_that_A": 4.02, "over_the_lowest_form_eV": {"r²SCAN": 1.67}}], "lowest_form_over_the_lowest_state_of_Cl_here_eV": {"r²SCAN": 1.75, "PBEsol": 1.98, "RPBE": 1.65}, "main_hops": [{"hop": 1, "between_forms": ["A", "B"], "atoms_that_move_A": [["W", 2.74], ["Cl", 1.1]], "Cl_at_the_top": {"neighbours_A": {"W": [2.45, 2.48, 2.49, 2.52]}, "next_atom_beyond_those_A": 2.85, "Voronoi_volume_A3": 16.8, "Bader_charge_e": -0.78}, "top_over_its_two_ends_eV": {"r²SCAN": [2.94, 1.27]}, "top_over_the_lowest_form_eV": {"r²SCAN": 2.94}}], "lowest_route_in_any_direction": {"hops_in_a_repeat": 4, "repeat_A": 3.17, "highest_hop": 1, "migration_barrier_eV": {"r²SCAN": 2.94, "PBEsol": 2.6, "RPBE": 2.6}}}, {"defect": "Cl as an interstitial, or on a site beside an interstitial W atom", "searched": {"PET-MAD": {"starts": 34, "forms": 1, "paths": 37}, "r²SCAN": {"forms": 1, "paths": 1}}, "forms": [{"form": "A", "Cl": {"neighbours_A": {"W": [2.15, 2.15, 2.15, 2.16]}, "next_atom_beyond_those_A": 2.84, "Voronoi_volume_A3": 12.2, "from_the_nearest_W_site_A": 1.74, "Bader_charge_e": -1.09}, "over_the_lowest_form_eV": {"r²SCAN": 0.0}}], "lowest_form_over_the_lowest_state_of_Cl_here_eV": {"r²SCAN": 3.87, "PBEsol": 3.94, "RPBE": 3.78}, "main_hops": [{"hop": 1, "between_forms": ["A", "A"], "atoms_that_move_A": [["Cl", 1.12]], "Cl_at_the_top": {"neighbours_A": {"W": [2.13, 2.13, 2.15, 2.39, 2.41]}, "next_atom_beyond_those_A": 2.93, "Voronoi_volume_A3": 12.4, "Bader_charge_e": -1.08}, "top_over_its_two_ends_eV": {"r²SCAN": [0.11, 0.11]}, "top_over_the_lowest_form_eV": {"r²SCAN": 0.11}}], "lowest_route_in_any_direction": {"hops_in_a_repeat": 4, "repeat_A": 3.17, "highest_hop": 1, "migration_barrier_eV": {"r²SCAN": 0.11, "PBEsol": 0.08, "RPBE": 0.09}}}], "at_the_interface": [{"defect": "Cl on a site", "searched": {"PET-MAD": {"starts": 43, "forms": 27}, "r²SCAN": {"forms": 4}}, "forms": [{"form": "A", "Cl": {"height_A": -1.25, "neighbours_A": {"W": [2.34, 2.4, 2.5, 2.62, 2.73], "N": [2.58, 2.62, 2.93]}, "next_atom_beyond_those_A": 3.25, "Voronoi_volume_A3": 14.8, "from_the_nearest_W_site_A": 0.89, "Bader_charge_e": -0.74}, "over_the_lowest_form_eV": {"r²SCAN": 0.0}}], "lowest_form_over_the_lowest_state_of_Cl_here_eV": {"r²SCAN": 0.0, "PBEsol": 0.0, "RPBE": 0.02}}, {"defect": "Cl in place of W, with one W vacancy", "searched": {"PET-MAD": {"starts": 292, "forms": 202, "paths": 520}, "r²SCAN": {"forms": 25, "paths": 18}}, "forms": [{"form": "A", "Cl": {"height_A": -1.3, "neighbours_A": {"W": [2.35, 2.42, 2.45, 2.81], "N": [2.57, 2.69]}, "next_atom_beyond_those_A": 3.03, "Voronoi_volume_A3": 16.3, "from_the_nearest_W_site_A": 0.95, "Bader_charge_e": -0.67}, "emptiest_W_site_before_it_was_emptied": {"height_A": -0.61, "neighbours_A": {"N": [2.09, 2.11, 2.19]}, "next_atom_beyond_those_A": 2.69, "Voronoi_volume_A3": 13.6}, "nearest_atom_to_that_site_now_A": 2.09, "Cl_to_that_A": 2.28, "over_the_lowest_form_eV": {"r²SCAN": 0.0}}, {"form": "B", "Cl": {"height_A": -1.28, "neighbours_A": {"W": [2.34, 2.44, 2.46, 2.7], "N": [2.58, 2.67]}, "next_atom_beyond_those_A": 3.1, "Voronoi_volume_A3": 16.4, "from_the_nearest_W_site_A": 1.07, "Bader_charge_e": -0.67}, "emptiest_W_site_before_it_was_emptied": {"height_A": -0.6, "neighbours_A": {"N": [2.09, 2.13, 2.17]}, "next_atom_beyond_those_A": 2.73, "Voronoi_volume_A3": 13.6}, "nearest_atom_to_that_site_now_A": 2.15, "Cl_to_that_A": 2.22, "over_the_lowest_form_eV": {"r²SCAN": 0.03}}, {"form": "C", "Cl": {"height_A": -1.31, "neighbours_A": {"W": [2.3, 2.4, 2.55, 2.59], "N": [2.44]}, "next_atom_beyond_those_A": 2.88, "Voronoi_volume_A3": 16.5, "from_the_nearest_W_site_A": 1.03, "Bader_charge_e": -0.67}, "emptiest_W_site_before_it_was_emptied": {"height_A": -0.64, "neighbours_A": {"N": [2.07, 2.15, 2.2]}, "next_atom_beyond_those_A": 2.66, "Voronoi_volume_A3": 13.6}, "nearest_atom_to_that_site_now_A": 2.02, "Cl_to_that_A": 2.37, "over_the_lowest_form_eV": {"r²SCAN": 0.26}}, {"form": "D", "Cl": {"height_A": -1.27, "neighbours_A": {"W": [2.41, 2.42, 2.42, 2.45], "N": [2.57, 2.68]}, "next_atom_beyond_those_A": 3.1, "Voronoi_volume_A3": 15.6, "from_the_nearest_W_site_A": 0.94, "Bader_charge_e": -0.7}, "emptiest_W_site_before_it_was_emptied": {"height_A": -0.64, "neighbours_A": {"N": [2.07, 2.15, 2.2]}, "next_atom_beyond_those_A": 2.66, "Voronoi_volume_A3": 13.6}, "nearest_atom_to_that_site_now_A": 2.04, "Cl_to_that_A": 2.61, "over_the_lowest_form_eV": {"r²SCAN": 0.28}}, {"form": "E", "Cl": {"height_A": -1.34, "neighbours_A": {"W": [2.29, 2.32, 2.49, 2.83], "N": [2.56, 2.75, 2.8]}, "next_atom_beyond_those_A": 3.03, "Voronoi_volume_A3": 15.4, "from_the_nearest_W_site_A": 0.8, "Bader_charge_e": -0.68}, "emptiest_W_site_before_it_was_emptied": {"height_A": -0.6, "neighbours_A": {"N": [2.08, 2.09, 2.21]}, "next_atom_beyond_those_A": 2.67, "Voronoi_volume_A3": 13.7}, "nearest_atom_to_that_site_now_A": 2.05, "Cl_to_that_A": 3.16, "over_the_lowest_form_eV": {"r²SCAN": 0.97}}, {"form": "F", "Cl": {"height_A": -1.13, "neighbours_A": {"W": [2.32, 2.39, 2.6, 2.73], "N": [2.5, 2.66, 2.76]}, "next_atom_beyond_those_A": 3.01, "Voronoi_volume_A3": 15.5, "from_the_nearest_W_site_A": 0.62, "Bader_charge_e": -0.7}, "emptiest_W_site_before_it_was_emptied": {"height_A": -0.68, "neighbours_A": {"N": [2.09, 2.18, 2.19]}, "next_atom_beyond_those_A": 2.66, "Voronoi_volume_A3": 13.5}, "nearest_atom_to_that_site_now_A": 2.07, "Cl_to_that_A": 3.04, "over_the_lowest_form_eV": {"r²SCAN": 1.02}}], "lowest_form_over_the_lowest_state_of_Cl_here_eV": {"r²SCAN": 0.09, "PBEsol": 0.57, "RPBE": 0.0}, "main_hops": [{"hop": 1, "between_forms": ["C", "F"], "atoms_that_move_A": [["W", 3.11], ["Cl", 1.08]], "Cl_at_the_top": {"height_A": -1.28, "neighbours_A": {"W": [2.41, 2.41, 2.42, 2.53, 2.71], "N": [2.47, 2.84, 2.88]}, "next_atom_beyond_those_A": 3.17, "Voronoi_volume_A3": 14.8, "Bader_charge_e": -0.72}, "top_over_its_two_ends_eV": {"r²SCAN": [2.29, 1.53]}, "top_over_the_lowest_form_eV": {"r²SCAN": 2.55}}, {"hop": 2, "between_forms": ["D", "E"], "atoms_that_move_A": [["W", 2.56]], "W_at_the_top": {"height_A": -0.74, "neighbours_A": {"N": [1.99, 2.17]}, "next_atom_beyond_those_A": 2.49, "Voronoi_volume_A3": 15.4, "Bader_charge_e": 0.94, "moment_muB": 0.28}, "top_over_its_two_ends_eV": {"r²SCAN": [2.64, 1.96]}, "top_over_the_lowest_form_eV": {"r²SCAN": 2.93}}], "lowest_route_along_[-111]": {"hops_in_a_repeat": 20, "repeat_A": {"[-111]": 7.32, "[1-12]": 2.59}, "highest_hop": 2, "migration_barrier_eV": {"r²SCAN": 2.93, "PBEsol": 2.98, "RPBE": 2.83}}, "lowest_route_along_[1-12]": {"hops_in_a_repeat": 20, "repeat_A": {"[-111]": 7.32, "[1-12]": 2.59}, "highest_hop": 2, "migration_barrier_eV": {"r²SCAN": 2.93, "PBEsol": 2.98, "RPBE": 2.83}}}, {"defect": "Cl as an interstitial, or on a site beside an interstitial W atom", "not_calculated": "The learned potential put this defect's forms, and any routes that it found, over 1 eV above another's."}], "result": {"in the perfect crystal": {"carried_in_r²SCAN_by": "Cl as an interstitial, or on a site beside an interstitial W atom", "activation_energy_eV": {"r²SCAN": 3.98, "PBEsol": 4.02, "RPBE": 3.87}}, "along [-111]": {"carried_in_r²SCAN_by": "Cl in place of W, with one W vacancy", "activation_energy_eV": {"r²SCAN": 3.01, "PBEsol": 3.55, "RPBE": 2.83}}, "along [1-12]": {"carried_in_r²SCAN_by": "Cl in place of W, with one W vacancy", "activation_energy_eV": {"r²SCAN": 3.01, "PBEsol": 3.55, "RPBE": 2.83}}, "segregation_energy_eV_negative_if_bound": {"r²SCAN": -2.69, "PBEsol": -1.89, "RPBE": -2.3}, "easiest_top_over_the_lowest_state_in_the_perfect_crystal_eV": {"r²SCAN": 0.32, "PBEsol": 1.65, "RPBE": 0.53}, "easiest_direction_less_the_perfect_crystal_eV": {"r²SCAN": -0.97, "PBEsol": -0.48, "RPBE": -1.04}, "agreement": "The methods agree on the sign. In r²SCAN, PBEsol and RPBE the activation energy is lower along the interface. They span 0.56 eV, or 54% of the largest.", "with_the_segregation_energy_counted": {"about": "That difference plus the segregation energy is the change in the activation energy of the flux of Cl, while it's dilute and in equilibrium with the perfect crystal. A strongly bound one soon fills its sites, and then gains less.", "easiest_direction_less_the_perfect_crystal_eV": {"r²SCAN": -3.66, "PBEsol": -2.37, "RPBE": -3.34}, "agreement": "The methods agree on the sign. In r²SCAN, PBEsol and RPBE that flux has a lower activation energy along the interface. They span 1.29 eV, or 35% of the largest."}, "log10_rates": {"about": "The common logarithm of (kT/h) exp(−E/kT), per second, with that activation energy as E. The prefactor is assumed, and entropies and correlation are left out, so it may be off by a few powers of ten.", "at_100_C": {"easiest direction": {"r²SCAN": -27.8, "PBEsol": -35.1, "RPBE": -25.3, "spread": 9.8}, "perfect crystal": {"r²SCAN": -40.9, "PBEsol": -41.4, "RPBE": -39.4, "spread": 2.0}}, "at_400_C": {"easiest direction": {"r²SCAN": -9.4, "PBEsol": -13.4, "RPBE": -8.0, "spread": 5.4}, "perfect crystal": {"r²SCAN": -16.7, "PBEsol": -17.0, "RPBE": -15.8, "spread": 1.2}}}}, "structures": {"of": "Cl in place of W, with one W vacancy, at the interface, relaxed in r²SCAN", "cell_A": [[7.3182, 2.5874, 0.0], [-1.8296, 12.9369, 0.0], [-1.0014, -1.0254, 21.429]], "interface_at_z_A": 10.71, "symbols": "Ti Ti Ti Ti Ti Ti Ti Ti Ti Ti Ti Ti Ti N N N N N N N N N N N N N W W W W W W W W W W W W W W N N N N N N N N N N N N N Ti Ti Ti Ti Ti Ti Ti Ti Ti Ti Ti Ti Ti N N N N N N N N N N N N N Ti Ti Ti Ti Ti Ti Ti Ti Ti Ti Ti Ti Ti N N N N N N N N N N N N N W W W W W W W W W W W W W W W W W W W W W W W W W W W W W W W W W W W W W W W W W W W W W W W W W W W W W W W W W W W W W W W W W W W Cl", "lowest_form_A": [[2.37, 3.55, 17.48], [4.05, 0.95, 17.67], [-0.59, 3.53, 17.45], [1.04, 0.9, 17.59], [0.82, 11.27, 17.5], [2.34, 8.73, 17.38], [5.38, 3.43, 17.73], [-2.15, 11.24, 17.52], [-0.59, 8.7, 17.43], [0.89, 6.17, 17.42], [3.78, 11.28, 17.46], [5.28, 8.75, 17.4], [3.82, 6.14, 17.43], [0.68, 2.84, 18.88], [0.8, 12.8, 18.81], [5.16, 5.41, 18.86], [-0.23, -0.15, 18.84], [-0.63, 10.28, 18.65], [0.98, 7.9, 18.76], [3.52, 2.85, 18.96], [3.75, 12.8, 18.76], [-2.06, 7.8, 18.64], [-0.55, 5.39, 18.8], [2.31, 10.33, 18.61], [3.89, 7.94, 18.78], [2.3, 5.41, 18.82], [0.14, 1.27, 20.3], [2.03, 3.8, 20.24], [0.93, 6.33, 20.18], [-0.01, 8.99, 20.29], [-0.68, 11.68, 20.14], [4.75, 3.86, 20.36], [3.75, 6.35, 20.19], [2.67, 8.92, 20.18], [1.97, 11.6, 20.2], [2.92, 1.26, 20.31], [-0.76, 3.79, 20.21], [-1.88, 6.33, 20.17], [4.62, 11.54, 20.3], [3.88, 14.3, 20.14], [3.48, 13.16, 11.48], [5.39, 10.37, 11.37], [0.6, 13.02, 11.37], [2.29, 10.44, 11.29], [3.95, 7.82, 11.32], [5.37, 5.23, 11.41], [-0.73, 10.42, 11.31], [1.0, 7.83, 11.3], [2.46, 5.2, 11.38], [3.86, 2.68, 11.42], [-0.42, 5.22, 11.37], [0.95, 2.63, 11.41], [-0.52, 0.14, 11.44], [5.45, 1.79, 12.59], [5.15, 12.2, 12.44], [2.49, 1.77, 12.72], [2.21, 12.14, 12.54], [3.78, 9.66, 12.46], [5.35, 6.96, 12.64], [-0.81, 12.12, 12.55], [0.81, 9.56, 12.58], [2.4, 6.98, 12.6], [3.92, 4.36, 12.71], [-0.53, 6.95, 12.62], [0.97, 4.35, 12.67], [-0.45, 1.79, 12.71], [2.15, 13.87, 13.86], [3.72, 11.3, 13.74], [1.01, 0.91, 13.86], [0.74, 11.29, 13.8], [2.37, 8.7, 13.75], [3.87, 6.1, 13.82], [-2.22, 11.28, 13.8], [-0.64, 8.7, 13.76], [0.95, 6.1, 13.81], [2.45, 3.5, 13.87], [5.29, 8.7, 13.77], [-0.51, 3.52, 13.86], [5.39, 3.51, 13.89], [3.93, 2.65, 15.17], [3.64, 12.99, 15.05], [0.98, 2.65, 15.11], [0.69, 12.99, 15.09], [2.28, 10.39, 14.99], [3.84, 7.83, 15.03], [-0.44, 0.07, 15.14], [-0.69, 10.4, 15.02], [0.89, 7.84, 15.02], [2.4, 5.25, 15.07], [5.25, 10.43, 14.99], [-0.53, 5.24, 15.07], [5.34, 5.23, 15.1], [2.49, 1.76, 16.39], [2.23, 12.15, 16.29], [-0.49, 1.76, 16.4], [-0.73, 12.12, 16.32], [0.83, 9.57, 16.21], [2.37, 6.99, 16.23], [5.45, 1.76, 16.38], [-2.13, 9.55, 16.24], [-0.58, 6.99, 16.21], [0.92, 4.39, 16.31], [3.79, 9.58, 16.2], [5.3, 6.99, 16.27], [3.9, 4.37, 16.37], [0.21, 1.01, 1.1], [2.03, 3.6, 1.09], [1.07, 6.16, 1.05], [0.15, 8.73, 1.03], [-0.76, 11.37, 1.0], [4.78, 3.6, 1.11], [3.82, 6.17, 1.07], [2.89, 8.73, 1.03], [1.98, 11.35, 1.0], [2.93, 1.0, 1.08], [6.59, 6.19, 1.1], [5.63, 8.74, 1.03], [4.72, 11.33, 1.0], [3.84, 13.96, 1.04], [2.93, 12.64, 3.29], [6.6, 2.29, 3.31], [5.67, 4.88, 3.33], [4.73, 7.47, 3.31], [3.81, 10.05, 3.29], [0.19, 12.64, 3.3], [1.1, 2.3, 3.33], [0.16, 4.88, 3.31], [-0.77, 7.46, 3.29], [5.66, 12.64, 3.28], [3.85, 2.29, 3.32], [2.92, 4.88, 3.32], [1.98, 7.46, 3.29], [1.07, 10.05, 3.27], [2.02, 11.34, 5.54], [3.86, 13.94, 5.54], [4.77, 3.59, 5.55], [3.83, 6.17, 5.54], [2.91, 8.76, 5.53], [-0.72, 11.34, 5.52], [0.2, 0.98, 5.57], [-0.73, 3.59, 5.55], [5.65, 8.75, 5.54], [4.76, 11.34, 5.54], [2.94, 1.0, 5.53], [2.02, 3.59, 5.54], [1.09, 6.17, 5.54], [0.18, 8.75, 5.52], [1.07, 10.02, 7.78], [2.87, 12.67, 7.71], [3.94, 2.32, 7.79], [2.97, 4.87, 7.8], [1.98, 7.43, 7.79], [-1.58, 10.06, 7.71], [6.67, 2.32, 7.83], [5.74, 4.88, 7.8], [4.74, 7.44, 7.8], [3.82, 10.01, 7.83], [0.22, 12.66, 7.83], [1.19, 2.32, 7.79], [0.2, 4.85, 7.8], [-0.74, 7.39, 7.78], [2.58, 8.71, 10.03], [1.97, 13.92, 10.11], [2.37, 3.45, 10.08], [1.08, 6.08, 10.03], [-0.45, 8.6, 10.16], [5.29, 3.51, 10.1], [3.94, 6.04, 10.06], [0.76, 11.16, 10.19], [0.88, 0.88, 10.12], [-0.5, 3.49, 10.07], [5.49, 8.65, 10.05], [4.24, 11.82, 9.42]], "top_of_the_easiest_route_A": [[2.37, 3.55, 17.48], [4.05, 0.95, 17.67], [-0.59, 3.53, 17.45], [1.04, 0.9, 17.59], [0.82, 11.27, 17.5], [2.34, 8.73, 17.38], [5.38, 3.43, 17.73], [-2.15, 11.24, 17.52], [-0.59, 8.7, 17.43], [0.89, 6.17, 17.42], [3.78, 11.28, 17.46], [5.28, 8.75, 17.4], [3.82, 6.14, 17.43], [0.68, 2.84, 18.88], [0.8, 12.8, 18.81], [5.16, 5.41, 18.86], [-0.23, -0.15, 18.84], [-0.63, 10.28, 18.65], [0.98, 7.9, 18.76], [3.52, 2.85, 18.96], [3.75, 12.8, 18.76], [-2.06, 7.8, 18.64], [-0.55, 5.39, 18.8], [2.31, 10.33, 18.61], [3.89, 7.94, 18.78], [2.3, 5.41, 18.82], [0.14, 1.27, 20.3], [2.03, 3.8, 20.24], [0.93, 6.33, 20.18], [-0.01, 8.99, 20.29], [-0.68, 11.68, 20.14], [4.75, 3.86, 20.36], [3.75, 6.35, 20.19], [2.67, 8.92, 20.18], [1.97, 11.6, 20.2], [2.92, 1.26, 20.31], [-0.76, 3.79, 20.21], [-1.88, 6.33, 20.17], [4.62, 11.54, 20.3], [3.88, 14.3, 20.14], [3.49, 13.18, 11.43], [5.26, 10.33, 11.44], [0.56, 13.1, 11.44], [2.12, 10.37, 11.25], [3.95, 7.8, 11.34], [5.36, 5.21, 11.39], [-0.89, 10.51, 11.44], [0.89, 7.96, 11.22], [2.46, 5.2, 11.37], [3.86, 2.67, 11.44], [-0.43, 5.22, 11.36], [0.95, 2.65, 11.42], [-0.55, 0.09, 11.42], [5.4, 1.8, 12.73], [5.1, 12.05, 12.52], [2.47, 1.8, 12.73], [2.15, 12.08, 12.43], [3.69, 9.6, 12.45], [5.33, 6.98, 12.65], [-0.77, 12.18, 12.64], [0.75, 9.54, 12.6], [2.37, 7.01, 12.53], [3.9, 4.37, 12.7], [-0.56, 7.01, 12.48], [0.95, 4.38, 12.68], [-0.47, 1.78, 12.71], [2.12, 13.87, 13.87], [3.66, 11.28, 13.74], [1.0, 0.93, 13.9], [0.74, 11.3, 13.79], [2.31, 8.69, 13.75], [3.86, 6.11, 13.82], [-2.24, 11.28, 13.84], [-0.68, 8.69, 13.77], [0.92, 6.12, 13.78], [2.43, 3.53, 13.89], [5.27, 8.7, 13.76], [-0.52, 3.51, 13.85], [5.37, 3.52, 13.9], [3.92, 2.67, 15.18], [3.62, 12.98, 15.05], [0.97, 2.66, 15.11], [0.69, 13.01, 15.1], [2.26, 10.4, 14.97], [3.81, 7.82, 15.03], [-0.45, 0.08, 15.15], [-0.72, 10.41, 15.03], [0.86, 7.82, 15.0], [2.39, 5.26, 15.07], [5.22, 10.4, 14.98], [-0.54, 5.24, 15.07], [5.34, 5.23, 15.11], [2.48, 1.77, 16.4], [2.23, 12.14, 16.3], [-0.49, 1.76, 16.41], [-0.73, 12.13, 16.33], [0.82, 9.56, 16.21], [2.35, 6.99, 16.23], [5.44, 1.76, 16.38], [-2.14, 9.54, 16.24], [-0.59, 6.99, 16.21], [0.91, 4.4, 16.3], [3.77, 9.57, 16.2], [5.28, 6.99, 16.26], [3.9, 4.37, 16.38], [0.23, 1.0, 1.09], [2.06, 3.59, 1.09], [1.09, 6.16, 1.04], [0.17, 8.73, 1.02], [-0.74, 11.37, 1.0], [4.81, 3.59, 1.11], [3.85, 6.17, 1.06], [2.91, 8.73, 1.03], [2.0, 11.35, 1.0], [2.96, 1.0, 1.08], [6.62, 6.19, 1.1], [5.65, 8.74, 1.03], [4.74, 11.33, 1.0], [3.86, 13.95, 1.04], [2.97, 12.64, 3.28], [6.64, 2.29, 3.31], [5.71, 4.88, 3.32], [4.78, 7.46, 3.3], [3.86, 10.04, 3.28], [0.23, 12.63, 3.29], [1.14, 2.29, 3.33], [0.2, 4.88, 3.31], [-0.73, 7.46, 3.28], [5.7, 12.64, 3.27], [3.89, 2.29, 3.32], [2.96, 4.88, 3.32], [2.02, 7.46, 3.28], [1.12, 10.05, 3.26], [2.09, 11.36, 5.5], [3.92, 13.93, 5.54], [4.82, 3.59, 5.54], [3.9, 6.17, 5.53], [3.0, 8.74, 5.49], [-0.66, 11.35, 5.53], [0.26, 0.99, 5.55], [-0.68, 3.59, 5.56], [5.73, 8.76, 5.56], [4.82, 11.34, 5.53], [2.98, 0.99, 5.54], [2.07, 3.59, 5.54], [1.14, 6.16, 5.53], [0.23, 8.74, 5.5], [1.25, 10.05, 7.64], [2.95, 12.72, 7.76], [3.97, 2.33, 7.76], [3.02, 4.87, 7.8], [2.06, 7.41, 7.73], [-1.49, 10.02, 7.78], [6.73, 2.32, 7.78], [5.79, 4.87, 7.8], [4.82, 7.43, 7.81], [3.96, 9.99, 7.76], [0.33, 12.59, 7.89], [1.24, 2.29, 7.8], [0.25, 4.86, 7.83], [-0.62, 7.44, 7.84], [2.61, 8.6, 9.96], [1.91, 13.92, 10.12], [2.39, 3.48, 10.07], [1.08, 6.15, 10.09], [4.96, 13.93, 10.16], [5.26, 3.47, 10.08], [3.95, 6.05, 10.05], [0.39, 10.06, 9.98], [0.85, 0.92, 10.11], [-0.5, 3.48, 10.07], [5.52, 8.69, 10.06], [4.18, 11.65, 9.44]]}, "run_times": ["search for forms and paths on the learned potential PET-MAD, 17 runs (127 to 174 atoms): 2 to 3,000 s each on 8 vCPUs (AMD EPYC, AMD EPYC 9755, Intel Xeon).", "search for forms and paths on the learned potential PET-MAD, 2 runs (173 to 175 atoms): 8,740 to 13,978 s each on 16 vCPUs (AMD EPYC 9755).", "force constants on the learned potential PET-MAD, from which DFT's optimiser starts, 10 runs (173 to 174 atoms): 71 to 477 s each on 8 vCPUs (AMD EPYC 9755).", "r²SCAN relaxations of forms, paths and saddles in the DFT code, 10 runs (173 to 174 atoms): 45 to 473 s each on one H100.", "r²SCAN single point, with a search for lower electronic states, in the DFT code, 15 runs (127 to 174 atoms): 34 to 123 s each on one H100.", "PBEsol stresses of the perfect crystal, for its lattice, in the DFT code (1 atoms): 4 s on 16 vCPUs (AMD EPYC).", "PBEsol single point, with a search for lower electronic states, in the DFT code, 9 runs (127 to 174 atoms): 16 to 29 s each on one H100.", "RPBE stresses of the perfect crystal, for its lattice, in the DFT code (1 atoms): 5 s on 16 vCPUs (AMD EPYC).", "RPBE single point, with a search for lower electronic states, in the DFT code, 9 runs (127 to 174 atoms): 15 to 32 s each on one H100.", "r²SCAN single point, with a search for lower electronic states, in the DFT code, 2 runs (128 to 174 atoms): 710 to 3,331 s each on 16 vCPUs (Intel Xeon).", "PBEsol single point, with a search for lower electronic states, in the DFT code, 2 runs (128 to 174 atoms): 151 to 783 s each on 16 vCPUs (AMD EPYC 9755, Intel Xeon).", "RPBE single point, with a search for lower electronic states, in the DFT code, 2 runs (128 to 174 atoms): 161 to 535 s each on 16 vCPUs (Intel Xeon).", "r²SCAN relaxations of forms, paths and saddles in the DFT code, 6 runs (127 to 129 atoms): 270 to 1,501 s each on 8 vCPUs (AMD EPYC, AMD EPYC 9755)."]}